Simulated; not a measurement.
{"formula": "Pr2Te4O11", "space_group": "C2/c", "property": "the gap and the moments in a hybrid functional", "method": {"name": "a hybrid functional, starting from the crystal as relaxed in r²SCAN", "program": "dft", "settings": {"hybrid": "PBE0"}, "run_in": "PBE0", "as_run": ["The DFT code calculated the crystal as relaxed in r²SCAN, with no atom moved, in PBE0, which has 25% exact exchange at every range, with the rest of exchange and correlation from PBE."], "in_general": "Bands and any moments are made self-consistent in the hybrid from the ground state's magnetic order, with atoms held and without spin–orbit coupling. The less a crystal screens, the more exact exchange it needs. In our tests against 125 nonmagnetic solids' measured gaps, HSE06 was mostly nearer where PBE0 gave under 5 eV, which averaged 0.5 too wide. PBE0 was nearer above. Beyond 6.5 eV both fell short. The DFT code gives the levels and the moments, and our own scripts find the band edges among them.", "caveats": ["The 4f electrons of Pr are held in the core, so these bands lack their levels, some of which may really lie inside a gap.", "Our PAW files hold the 4f electrons of Pr in the core, as those of a trivalent ion, so its 4f moments and levels are left out unless a method treats that shell by name."]}, "notes": ["The DFT code calculated the crystal as relaxed in r²SCAN, with no atom moved, in PBE0, which has 25% exact exchange at every range, with the rest of exchange and correlation from PBE.", "The 4f electrons of Pr are held in the core, so these bands lack their levels, some of which may really lie inside a gap."], "values": {"band_gap_by_PBE0_in_eV": 5.4}, "structure": {"cell": {"a": 12.756, "b": 5.283, "c": 16.475, "beta": 105.44}, "sites": [["Pr", "8f", 0.1178, 0.2449, 0.0375], ["Te", "8f", 0.1184, 0.2261, 0.7011], ["Te", "8f", 0.1319, 0.2205, 0.3727], ["O", "4e", 0, 0.6522, 0.25], ["O", "8f", 0.0255, 0.0953, 0.6008], ["O", "8f", 0.0734, 0.3765, 0.4531], ["O", "8f", 0.1456, 0.45, 0.1716], ["O", "8f", 0.2073, 0.0389, 0.9421], ["O", "8f", 0.2515, 0.4312, 0.3727]], "relaxed_in": "r²SCAN", "starting_structure": "a measured one from the Crystallography Open Database"}, "notes_on_the_results": {"notes": ["Band gap (PBE0): 5.40 eV, indirect, from Γ to a point near k = (0, 0.57, 0). The least direct gap is 5.58 eV, at a point near k = (1, 0.34, 0). r²SCAN's own gap is 3.84 eV, and its least direct gap is 4.04 eV. Here k is in the reciprocal axes of the conventional cell."]}, "run_times": {"this_calculation": ["PBE0 single point with band energies (34 atoms, 15 k-points, bands at 10 k-points): 5.4 min on 16 vCPUs (AMD EPYC)."]}}